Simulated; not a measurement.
{"formula": "Ru5Sn7", "space_group": "I4mm", "property": "magnetic ground state among collinear orders", "method": {"name": "r²SCAN", "program": "dft", "known_error": "On metals with no moment on V to Ni or in an f shell in our tests, it told rightly whether a magnet has a net moment or is an antiferromagnet in 4 of 7, gave moments to 7 of 18 that have no magnetic order, and made weak magnets' moments several times too large. Its competing phases and elements may have used any of our builds. Put on one zero, their energies agreed within 0.13 meV per atom in nine of ten, but about one magnetic run in fifty ended in another state."}, "notes": ["The moments are spins alone, and a site's is that within a sphere whose radius is about 0.4 of its atom's shortest bond.", "A label such as Ru1 counts that element's sites, in the structure's order.", "The values leave out spin–orbit coupling."], "caution": "Some of these results are doubtful; see the notes after them.", "structure": {"cell": {"a": 8.601, "c": 6.351}, "sites": [["Ru", "2a", 0, 0, 0], ["Ru", "8d", 0.2402, 0, 0.3009], ["Sn", "2a", 0, 0, 0.5902], ["Sn", "4b", 0, 0.5, 0.0664], ["Sn", "8c", 0.2144, 0.2144, 0.9685]], "relaxed_in": "r²SCAN", "starting_structure": "a calculated one from the Alexandria database"}, "values": {"magnetic_order": "ferromagnetic", "kind_of_order_is_decided_in_this_method": false, "net_moment_μB_per_formula_unit": 0.37, "magnetisation_T": 0.018, "site_moments_μB": {"Ru1": 0.05, "Ru2": 0.07}, "spin_polarisation_at_fermi_level_percent": -6}, "ground_state": {"method": "r²SCAN", "program": "dft", "energy_above_hull_meV_per_atom": 64}, "notes_on_the_results": {"notes": ["The polarisation is averaged over about 0.1 eV, and is negative since it favours the minority spin.", "The magnetic order is undecided, since the lowest states are too close to rank with confidence. One of them has no moments, and the values are for another. DFT often gives a metal weak moments that the real one lacks, so this one's may not be real.", "This is the lowest state found from eight collinear starts. With the full k-points, and relaxed only where that promised a gain, the best other state, which has no moments, lies 0.2 meV per Ru higher.", "Its states at the Fermi level have no value with spin–orbit coupling, since the ground state and the further runs with it and without it don't all have the same net moment, which may or may not be the coupling's doing."]}}